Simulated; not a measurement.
{"property": "binding of a point defect to a dislocation", "host": "InP", "host_structure": "zinc-blende", "dislocation": "Lomer edge dislocation", "burgers_vector": "1/2⟨110⟩, 4.18 Å long", "line": "⟨110⟩", "glide_plane": "{001}", "core": "In core", "form": "5/7 ring (rings as seen along the line)", "defect": "As in place of P", "series": ["Substitutes for P, and its vacancy, at the Lomer edge dislocation (In core) in InP, by defect", "As in place of P at the dislocations of InP, by dislocation"], "definition": "The defect's energy in the perfect crystal less that at its best place found at the core, each over the same cell without it, so that a positive value means attraction. The defect is defined by the atoms added and removed, and may take any shape. The main value has the Fermi level at the middle of each method's own gap, and on each side the charge that HSE06 makes stable there, among those found. The cores' own bands keep their filling.", "cell": "A periodic cell of 560 atoms, 16.7 Å long along the line, has two straight dislocations of opposite sign. Each lies 21 Å from the nearest other, and the cell was strained to cancel its mean stress, except along the line. The two cores are chemically unlike, and can carry opposite charges, which shifts each one's electrostatic potential. One dislocation takes the defect.", "method": "Plane-wave PAW DFT in our DFT code, at 0 K, with no vibrations or spin–orbit coupling. Every run has a cutoff of 330 eV (the middle of its fade, and below the program's default for many elements) and Gaussian smearing of 0.01 eV. r²SCAN relaxed the structures, at its own lattice. The values in HSE06 and a dielectric-dependent r²SCAN hybrid (10.3% exact exchange, which is 1/ε∞ in r²SCAN) are single points on those. Each supercell's energy follows our DFT code's search for lower electronic states, magnetic ones included. The reference is a perfect supercell of 576 atoms with the same length along the line. Forces are under 0.02 eV/Å, at the k-point (¼, ¼, ¼). Charged cells have Kumagai and Oba's correction, with r²SCAN's static permittivity (a mean of 12.7), and the two cells are aligned by the potential at the atoms farthest from the cores. A charge counts only where our own test finds its carriers bound to the defect, and not spread through the cell or along a core. A carrier that only a hybrid's own relaxation would trap is missed.", "search": "At the core the learned potential PET-MAD made 55 relaxations, from unlike sites and from random leaps. At each charge of the main search another learned potential relaxed 34 starts. DFT relaxed 20 structures: the lowest of those and some sites picked for their strain or bonding, and at other charges its own lowest and some with a bond opened. The perfect crystal was searched likewise, with 3 in DFT.", "known_errors": "This kind of calculation missed its small check against measurements. In Si, r²SCAN binds neutral O 44% and neutral B 90% more strongly than measured, and neutral Au 53% more weakly, though measurements average over sites. A weaker check of sites, mostly against images of nitride alloys, passed with 9 of 10: in eight cases in GaN, AlN and diamond (four from one experiment) r²SCAN puts the solute on the observed side of the core, as its size alone would, and in GaN it picks the dislocation that gathers more Al, but not the one that gathers more Mg. Binding energies in other hosts, and the charge levels, are unchecked. In 15 repeats, a cell with 1.8 times the atoms changed r²SCAN's binding by 0.025 eV (3%) on average, and by up to 0.08 eV (20%) for a charged dopant in GaAs. In 5, a longer line changed it by 0.016 eV (1%) on average. In 29 random cases, two searches from different seeds, one twice as wide and neither with exchanges of atoms, gave main values within 0.05 eV in 25. For a vacancy and an interstitial in SiC they differed by 0.6 and 0.7 eV (19 and 66%). In 6 cases the energy at some charge differed by over 0.1 eV, so the other charges and the levels are less sure. On 67 bindings in 14 semiconductors, r²SCAN in VASP differed by 0.024 eV (2%) on average, and at most by 0.18 eV (43%), for Cu in InP. That leaves out five in which VASP ended in another spin state, and those in which it gave no value. In 58 tests of r²SCAN, PBEsol and RPBE on small cells, these settings gave forces within 0.5% of those at 600 eV with the default cores.", "doubts": ["Some of these results are doubtful; see the notes after them."], "charge": {"at_the_core": 0, "in_the_perfect_crystal": 0}, "binding_energy_eV": {"r²SCAN": 0.32, "HSE06": 0.33, "dielectric-dependent r²SCAN hybrid": 0.32}, "by_charge": {"+3": {"r²SCAN at the core": "4 In at 2.70–2.83 Å, 1.0 μB, but not stable while the clean core is neutral, so the core itself may hold these carriers", "r²SCAN in the perfect crystal": "not calculated"}, "+2": {"r²SCAN at the core": "4 In at 2.70–2.84 Å, 0.0 μB, but not stable while the clean core is neutral, so the core itself may hold these carriers", "r²SCAN in the perfect crystal": "leaves holes in a band"}, "+1": {"r²SCAN at the core": "4 In at 2.70–2.85 Å, 1.0 μB, but not stable while the clean core is neutral, so the core itself may hold these carriers", "r²SCAN in the perfect crystal": "not calculated"}, "0": {"r²SCAN at the core": "4 In at 2.70–2.85 Å, 0.0 μB", "r²SCAN in the perfect crystal": "4 In at 2.62 Å, 0.0 μB", "binding_eV": {"r²SCAN": 0.32, "HSE06": 0.33}}, "−2": {"r²SCAN at the core": "leaves electrons in a band", "r²SCAN in the perfect crystal": "leaves electrons in a band"}}, "charge_levels": {"about": "Transitions between the charges that count, in eV above the perfect crystal's valence edge, so with no shallow, hydrogen-like ones. HSE06 has only the charges that r²SCAN makes stable, or nearly so, in or near its gap, at the core or in the crystal. The core's are given only within the window in which the clean core stays neutral, as judged by the clean array's bands and by opening a bond to trap two carriers.", "r²SCAN": {"crystal's_gap": 1.03, "in_the_perfect_crystal": "none found", "window": [0.37, 0.61], "at_the_core": "none found", "binding_eV_with_the_Fermi_level_at_the_window's_ends": [0.32, 0.32]}, "HSE06": {"crystal's_gap": 1.36, "in_the_perfect_crystal": "none found", "window": [0.59, 0.91], "at_the_core": "none found", "binding_eV_with_the_Fermi_level_at_the_window's_ends": [0.36, 0.33]}}, "by_place": {"about": "r²SCAN's binding at each unlike place that it relaxed, with the charge 0 there and in the perfect crystal. ", "columns": ["x from the core's middle (Å)", "y", "the clean site's volume (% over the crystal's)", "nearest atoms", "binding (eV)"], "rows": [[0.0, 2.4, 22.1, "4 In at 2.70–2.85 Å", 0.32], [-4.6, 2.8, 3.2, "4 In at 2.64–2.73 Å", 0.1], [-7.3, 0.0, 0.9, "4 In at 2.59–2.72 Å", 0.05], [-3.1, -0.2, 1.1, "4 In at 2.58–2.72 Å", 0.04], [-10.3, -9.0, -0.3, "4 In at 2.60–2.63 Å", -0.01, "between the dislocations"], [0.0, -6.3, -5.9, "4 In at 2.55–2.58 Å", -0.15]]}, "structures_in_r²SCAN": {"about": "Of the main states. Atoms are given in Å from the guest, with z along the line, and at the core y normal to {001}. The crystal's nearest neighbours are 2.56 Å apart. A Löwdin charge depends on its basis, and suits only a comparison of the two places.", "clean_core": {"period_ang": 4.18, "in_8.35_ang_of_line": {"rings_of_3_4_5_or_7_atoms": {"5": 4, "7": 4}, "atoms_without_their_four_usual_neighbours": {"In bonded to 1 In and 3 P": 4}}, "shortest_and_longest_bonds_ang": {"In–P": [2.47, 2.79], "In–In": [2.74, 2.74]}, "least_and_greatest_bond_angle_deg": [99, 133]}, "at_the_core": {"ang_from_the_core's_middle": 2.4, "side": "away from the extra half-plane (stretched)", "clean_site's_Voronoi_volume_percent_over_the_crystal's": 22.1, "clean_site's_neighbours": {"In": 4}, "nearest_atoms": "4 In at 2.70–2.85 Å", "ang_off_its_site": 0.04, "host_atoms_that_moved_over_0.3_bonds": 0, "Lowdin_charge_e": -0.25, "moment_added_to_the_cell_muB": 0.0, "atoms": ["As 0.00 0.00 0.00", "In 0.00 1.66 -2.13", "In 0.00 1.66 2.13", "In 2.59 -1.20 0.00", "In -2.59 -1.20 0.00", "P 0.00 0.04 -4.19", "P 0.00 0.04 4.19", "P -2.11 3.28 -2.09", "P 2.11 3.28 2.09", "P -2.11 3.28 2.10", "P 2.11 3.28 -2.10", "P 3.11 -2.57 2.10", "P -3.11 -2.57 -2.10", "P 3.11 -2.57 -2.10", "P -3.11 -2.57 2.10"]}, "in_the_perfect_crystal": {"nearest_atoms": "4 In at 2.62 Å", "ang_off_its_site": 0.0, "host_atoms_that_moved_over_0.3_bonds": 0, "Lowdin_charge_e": -0.26, "moment_added_to_the_cell_muB": 0.0, "relaxation_volume_from_the_cell's_pressure_ang3": 5.1, "atoms": ["As 0.00 0.00 0.00", "In -1.24 0.87 -2.14", "In -1.24 0.87 2.14", "In 0.00 -2.62 0.00", "In 2.47 0.88 0.00", "P 0.00 0.00 4.19", "P 0.00 0.00 -4.19", "P 3.63 0.00 2.10", "P 1.21 -3.43 2.10", "P 3.63 0.00 -2.10", "P 1.21 -3.43 -2.10", "P 2.42 3.43 0.00", "P -1.21 3.43 2.10", "P -2.43 -3.42 0.00", "P -1.21 3.43 -2.10", "P -3.64 0.00 2.10", "P -3.64 0.00 -2.10"]}}, "notes_on_the_results": {"doubts": ["So whatever happens over about 5 Å from a core may owe more to the cell than to a lone dislocation."]}, "run_times": ["r²SCAN relaxation of the host alone in the dipole's cell, with a search for lower electronic states, in our DFT code (560 atoms): 52 s on one H200.", "a search of a defect's sites and shapes, with the learned potential PET-MAD, 2 runs (560 to 576 atoms): 172 to 306 s each on 16 vCPUs (AMD EPYC, AMD EPYC 9755).", "r²SCAN relaxation of the defect in the dipole's cell, with a search for lower electronic states, in our DFT code, 20 runs (560 atoms): 52 to 178 s each on one H100.", "relaxations with a learned potential, and not DFT, 8 runs (560 to 576 atoms): 4 to 11 s each on one shared H100.", "r²SCAN relaxation of the host after the guest has left, in the dipole's cell, with a search for lower electronic states, in our DFT code, 2 runs (560 atoms): 81 to 85 s each on one H100.", "HSE06 single point of the defect in the dipole's cell, with a search for lower electronic states, in our DFT code, 5 runs (560 atoms): 125 to 134 s each on one H100.", "HSE06 single point of the host alone in the dipole's cell, with a search for lower electronic states, in our DFT code (560 atoms): 99 s on one H200.", "r²SCAN relaxation of carriers that the clean core traps, in the dipole's cell, with a search for lower electronic states, in our DFT code (560 atoms): 52 s on one H200.", "HSE06 single point of carriers that the clean core traps, in the dipole's cell, with a search for lower electronic states, in our DFT code (560 atoms): 107 s on one H100.", "r²SCAN relaxation of carriers that the clean core traps, in the dipole's cell, with a search for lower electronic states, in our DFT code (560 atoms): 63 s on one H100.", "dielectric-dependent r²SCAN hybrid single point of the defect in the dipole's cell, with a search for lower electronic states, in our DFT code (560 atoms): 166 s on one H100.", "dielectric-dependent r²SCAN hybrid single point of the host alone in the dipole's cell, with a search for lower electronic states, in our DFT code (560 atoms): 132 s on one H200.", "r²SCAN relaxation of the host alone in the perfect supercell, with a search for lower electronic states, in our DFT code (576 atoms): 46 s on one H100.", "r²SCAN relaxation of the defect in the perfect supercell, with a search for lower electronic states, in our DFT code, 3 runs (576 atoms): 51 to 70 s each on one H200.", "HSE06 single point of the defect in the perfect supercell, with a search for lower electronic states, in our DFT code (576 atoms): 125 s on one H200.", "HSE06 single point of the host alone in the perfect supercell, with a search for lower electronic states, in our DFT code (576 atoms): 111 s on one H200.", "dielectric-dependent r²SCAN hybrid single point of the defect in the perfect supercell, with a search for lower electronic states, in our DFT code (576 atoms): 171 s on one H200.", "dielectric-dependent r²SCAN hybrid single point of the host alone in the perfect supercell, with a search for lower electronic states, in our DFT code (576 atoms): 148 s on one H200."]}